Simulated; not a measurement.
{"formula": "Na2Ti2Sb2O", "space_group": "I4/mmm", "property": "sound speeds, the Debye temperature, and rough estimates of the thermal conductivity", "method": {"name": "Christoffel's equation for sound, starting from the crystal as relaxed in r²SCAN+rVV10", "program": "dft", "in_general": "The elastic constants, from strained cells in the ground state's own method, give the speeds and the Debye temperature. Cahill's model gives the conductivity of a glass, and Slack's formula a rough one for the crystal, with no scattering calculated and the anharmonicity guessed from Poisson's ratio. In our test on 51 measured crystals, with r²SCAN's elastic constants, Slack's was typically off by a factor of 2.6, either way. The ground state's own program gives the stresses. Our own scripts fit the elastic constants to them, and apply the published formulas.", "caveats": ["The ground state's runs didn't search the filling of the open d or f shell, so a state of lower energy, perhaps with a gap, may have been missed."]}, "structure": {"cell": {"a": 4.155, "c": 16.388}, "sites": [["Na", "4e", 0, 0, 0.1812], ["Ti", "4c", 0, 0.5, 0], ["Sb", "4e", 0, 0, 0.3781], ["O", "2a", 0, 0, 0]], "relaxed_in": "r²SCAN+rVV10", "starting_structure": "a measured one from the Crystallography Open Database"}, "values": {"longitudinal_sound_speed_of_a_polycrystal_in_km/s": null, "shear_sound_speed_of_a_polycrystal_in_km/s": null, "Debye_mean_of_the_sound_speeds_in_km/s": null, "highest_sound_speed_in_any_direction_in_km/s": null, "lowest_sound_speed_in_any_direction_in_km/s": null, "acoustic_impedance_of_a_polycrystal_in_MRayl": null, "Debye_temperature_from_the_elastic_constants_in_K": null, "least_lattice_thermal_conductivity_at_300_K_by_Cahill's_model_in_W/(m_K)": null, "lattice_thermal_conductivity_at_300_K_by_Slack's_formula_in_W/(m_K)": null}, "notes_on_the_results": {"notes": ["Sound, from the elastic constants by the DFT code's r²SCAN+rVV10: not settled. A strained cell lies 0.8 meV per atom lower than it would if its stress were linear in the strain, so the stresses give no reliable elastic constants. That can happen where a strain lets an open shell's orbitals or spins settle into another state, or where the crystal is near an instability."]}, "run_times": {"this_calculation": ["r²SCAN+rVV10 relaxation in a fixed cell for the elastic constants, 9 runs (28 atoms, 6×6×6 k-mesh, spin-polarised): from 5.7 min (6 steps) to 23 min (7 steps) on 16 vCPUs, summing to 2.1 h.", "r²SCAN+rVV10 single point for the elastic constants (28 atoms, 6×6×6 k-mesh, spin-polarised): 78 s on 16 vCPUs (AMD EPYC).", "Together these used 35 vCPU-hours."]}}